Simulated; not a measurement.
{"material": "amorphous Si₇₁P₁₅Mg₁₄ oxide", "nominal_atomic_percent": {"Mg": 4.77, "O": 65.93, "P": 5.11, "Si": 24.19}, "how_its_cells_were_made": "The learned potential PET-MAD-S 1.6 cooled 6 melts of about 100 atoms (starting temperature 4200 to 4300 K) at 92 to 95 K/ps, with its pressure corrected to DFT's, to 45% of their starting temperature, and then to 300 K in a few ps. VASP, in r²SCAN+rVV10 without spin, then relaxed each glass's atoms and volume at 0 K. Springs kept the hot anions from pairing. So fast a quench leaves more disorder than a real glass has, and the composition may really crystallise or unmix.", "cells": 6, "density": {"method": "The volume that VASP's r²SCAN+rVV10 gave after the learned potential's quench.", "known_error": "It was 4% from the measured density (root mean square) in 45 oxide glasses and dense films.", "g_per_cm3": 2.42}, "thermal_conductivity": {"method": "Calculated by the harmonic theory of Allen and Feldman, in r²SCAN+rVV10 without spin, by our plane-wave PAW DFT code. That relaxed each cell's atoms again at its volume, to 0.003 eV/Å, and found its force constants by perturbation theory, at 500 eV and Γ. They were interpolated to 4×4×4 wavevectors, with the long-ranged forces of the Born charges. A mode's diffusivity sums its couplings to the others by the heat flux, and we gave that sum's delta function a Gaussian's standard deviation of 1.4 to 1.6 meV, which is four spacings of the lower half of the modes. The modes have Bose–Einstein statistics, and the structure is frozen at every temperature. Anharmonicity, the long free paths of sound waves, any electrons' heat and a film's interfaces are left out.", "known_error": "It usually reads low, and it failed its check on films. For about 55 bulk oxide glasses at room temperature, it gave a median 0.8 of the measured value, and 0.65 to 1.1 for eight in ten. About a quarter of those were measured as diffusivities, which we multiplied by our own heat capacities. For 19 oxide and nitride films the median was 0.8 too, but that range was 0.5 to 1.6, and it predicted the changes between one laboratory's films no better than assuming none. In–Zn and In–Ga–Zn oxides read 0.45 to 0.75, and no oxide of Hf or Zr could be checked. Other temperatures are nearly unchecked, and the cold values can be much lower still, as Si₃N₄'s was at 100 K.", "numerical_tests": "In tests on three to fourteen oxide cells each, other k-points, a higher cutoff or HSE06 moved the value at 300 K by under 2%. Twice the atoms moved Al₂O₃'s by 2%, and SiO₂'s by −1 ± 8%. VASP's force constants, with our own sum, agreed within 3% in two cells.", "cautions": ["Some of these results are doubtful; see the notes after them."], "at_300_k_w_per_m_k": 0.91, "its_standard_error_over_the_cells": 0.02, "by_cell_at_300_k_w_per_m_k": {"1": 0.905, "2": 0.952, "3": 0.88, "4": 0.941, "5": 0.957, "6": 0.822}, "thermal_diffusivity_at_300_k_mm2_per_s": 0.501, "by_temperature_w_per_m_k": {"100 K": 0.458, "150 K": 0.634, "200 K": 0.756, "250 K": 0.844, "300 K": 0.91, "400 K": 1.0, "500 K": 1.06, "600 K": 1.1}, "notes_on_the_results": {"cautions": ["In cell 2, some interpolated modes away from Γ are imaginary, and are left out.", "In cell 2, halving or doubling the Gaussian changes the value at 100 K by 15%."]}}, "minimum_thermal_conductivity": {"method": "Cahill and Pohl's formula, for comparison, with the speeds of sound from Voigt's averages of VASP's r²SCAN+rVV10 elastic constants. For those a learned potential proposed how the ions follow a strain.", "known_error": "For about 75 oxides and nitrides, the value at 300 K was a median 1.0 times the measured one, and 0.7 to 1.6 for eight in ten. Such cells' Young's moduli average about a fifth under the measured ones, so the speeds are probably a tenth low.", "longitudinal_and_transverse_speeds_km_per_s": [5.64, 3.34], "at_300_k_w_per_m_k": 1.0, "at_high_temperature_w_per_m_k": 1.2}, "thermodynamics": {"method": "Our harmonic sums over the same r²SCAN+rVV10 modes of our DFT code, at constant volume.", "known_error": "They weren't checked against measurements. They leave out anharmonicity, expansion, the glass transition and the configurational entropy.", "heat_capacity_j_per_g_k": {"100 K": 0.271, "150 K": 0.424, "200 K": 0.553, "250 K": 0.66, "300 K": 0.749, "400 K": 0.885, "500 K": 0.978, "600 K": 1.04}, "vibrational_entropy_at_300_k_j_per_k_and_mole_of_atoms": 14.5, "zero_point_energy_mev_per_atom": 102.0}, "vibrations": {"method": "Our sums over the same harmonic r²SCAN+rVV10 modes and Allen–Feldman diffusivities of our DFT code, with the cells pooled. A participation ratio is 1 where all atoms share a mode's energy equally.", "known_error": "They weren't checked against measurements. In four cells of various glasses, VASP's wavenumbers agreed within about 5 cm⁻¹ (root mean square). So small a cell describes the lowest band poorly, and overstates a localised mode's participation ratio.", "columns": ["per cent of the modes", "their mean diffusivity in mm²/s", "per cent of the conductivity at 300 K", "their mean participation ratio at Γ", "per cent of the infrared intensity at Γ, by the Born charges of every cell"], "by_wavenumber_per_cm": {"0 to 100": [6.1, 0.915, 18.4, 0.47, 0.2], "100 to 200": [12.3, 0.722, 28.1, 0.49, 0.7], "200 to 300": [11.8, 0.568, 19.7, 0.46, 1.5], "300 to 400": [13.0, 0.438, 15.0, 0.46, 4.0], "400 to 500": [12.2, 0.306, 8.6, 0.45, 11.8], "500 to 600": [6.9, 0.253, 3.4, 0.36, 4.7], "600 to 700": [4.8, 0.283, 2.1, 0.38, 2.4], "700 to 800": [5.9, 0.27, 2.0, 0.3, 4.0], "800 to 900": [5.2, 0.146, 0.8, 0.2, 4.8], "900 to 1000": [3.1, 0.062, 0.1, 0.09, 11.7], "1000 to 1100": [7.8, 0.18, 0.8, 0.2, 34.0], "1100 to 1200": [7.2, 0.253, 0.8, 0.22, 13.9], "1200 to 1300": [3.3, 0.211, 0.2, 0.1, 5.8], "1300 to 1400": [0.3, 0.062, 0.0, 0.04, 0.5]}}, "dielectric_response": {"method": "Perturbation theory in r²SCAN+rVV10 by our DFT code, on a shifted 2×2×2 mesh, with the ions' part from the harmonic modes at Γ. One soft mode can dominate that part in a cell, so these are medians over every cell.", "known_error": "These weren't themselves checked against measurements. In 356 oxide cells both constants were a median 2% above those of a method in VASP, whose static constant erred by about 25% against measured oxides. That one was 1.6 to 1.8 times too high for five of nine films with much La or Zr, and only 0.4 to 0.6 of the four highest measured constants, those of Nb₂O₅, SrTa₂O₆, LaLuO₃ and a bismuth borate.", "electronic_dielectric_constant": 2.29, "static_dielectric_constant": 4.81, "mean_born_charges_e": {"Mg": 2.03, "O": -1.6, "P": 3.45, "Si": 3.22}}, "run_times": ["r²SCAN+rVV10 relaxation, perturbation theory with a field and Allen–Feldman sums in our DFT code, 6 runs (96 to 103 atoms): 421 to 568 s each on 16 vCPUs (AMD EPYC)."]}